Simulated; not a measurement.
{"formula": "PrMoO4Cl", "space_group": "P2_1/c", "property": "electric field gradients and quadrupole couplings", "method": {"name": "r²SCAN", "program": "our DFT code", "known_error": "In our tests on 74 crystals, 83 quadrupole couplings of various elements lay typically 10% from the measured ones, and within 25% four times in five, though small ones can be far off."}, "notes": ["The gradients are for atoms at rest. Vzz is the tensor's principal value of largest size. A coupling is the size of eQVzz/h, for the isotope's tabulated quadrupole moment Q (Stone, IAEA, INDC(NDS)-0833, 2021). A site's number counts its element's sites in the structure's order.", "Any hyperfine field from the 4f moments of Pr is left out.", "The remaining notes are on the crystal's structure and ground state.", "Pr is calculated as trivalent, with its 4f electrons held in the core, so their moment and levels are left out. Its PAW file is pslibrary's, regenerated with an added f projector that was set by agreement with VASP.", "Pr's filled 4f level can really lie above the anions' bands, and narrow the gap greatly.", "The gap in r²SCAN is usually too narrow, unless a real 4f level lies inside it."], "caution": "Some of these results are doubtful; see the notes after them.", "structure": {"cell": {"a": 19.138, "b": 5.845, "c": 7.913, "beta": 90.07}, "sites": [["Pr", "4e", 0.1046, 0.1962, 0.122], ["Pr", "4e", 0.3954, 0.695, 0.3729], ["Mo", "4e", 0.1783, 0.7433, 0.8399], ["Mo", "4e", 0.3216, 0.2472, 0.0889], ["O", "4e", 0.1322, 0.0098, 0.4071], ["O", "4e", 0.1356, 0.0187, 0.8449], ["O", "4e", 0.1719, 0.6786, 0.621], ["O", "4e", 0.232, 0.2348, 0.625], ["O", "4e", 0.2679, 0.7419, 0.8789], ["O", "4e", 0.3284, 0.1802, 0.8705], ["O", "4e", 0.3645, 0.5105, 0.658], ["O", "4e", 0.3673, 0.5179, 0.0949], ["Cl", "4e", 0.0106, 0.7357, 0.6282], ["Cl", "4e", 0.4896, 0.2352, 0.8749]], "relaxed_in": "r²SCAN", "starting_structure": "a calculated one from the Materials Project"}, "values": {"sites": {"Pr1": {"Vzz_1e21_V_per_m2": null}, "Pr2": {"Vzz_1e21_V_per_m2": null}, "Mo1": {"Vzz_1e21_V_per_m2": 9.6, "asymmetry": 0.29, "isotope": "95Mo", "quadrupole_coupling_size_MHz": 5.11, "highest_NQR_line_MHz": 1.51}, "Mo2": {"Vzz_1e21_V_per_m2": 9.36, "asymmetry": 0.1, "isotope": "95Mo", "quadrupole_coupling_size_MHz": 4.98, "highest_NQR_line_MHz": 1.49}, "O1": {"Vzz_1e21_V_per_m2": 3.51, "asymmetry": 0.93, "isotope": "17O", "quadrupole_coupling_size_MHz": 2.17, "highest_NQR_line_MHz": 0.581}, "O2": {"Vzz_1e21_V_per_m2": 3.27, "asymmetry": 0.8, "isotope": "17O", "quadrupole_coupling_size_MHz": 2.02, "highest_NQR_line_MHz": 0.553}, "O3": {"Vzz_1e21_V_per_m2": -2.81, "asymmetry": 0.66, "isotope": "17O", "quadrupole_coupling_size_MHz": 1.74, "highest_NQR_line_MHz": 0.486}, "O4": {"Vzz_1e21_V_per_m2": 2.55, "asymmetry": 0.6, "isotope": "17O", "quadrupole_coupling_size_MHz": 1.58, "highest_NQR_line_MHz": 0.446}, "O5": {"Vzz_1e21_V_per_m2": 2.58, "asymmetry": 0.56, "isotope": "17O", "quadrupole_coupling_size_MHz": 1.59, "highest_NQR_line_MHz": 0.453}, "O6": {"Vzz_1e21_V_per_m2": -2.61, "asymmetry": 0.76, "isotope": "17O", "quadrupole_coupling_size_MHz": 1.61, "highest_NQR_line_MHz": 0.444}, "O7": {"Vzz_1e21_V_per_m2": 3.42, "asymmetry": 0.84, "isotope": "17O", "quadrupole_coupling_size_MHz": 2.12, "highest_NQR_line_MHz": 0.574}, "O8": {"Vzz_1e21_V_per_m2": 3.41, "asymmetry": 0.83, "isotope": "17O", "quadrupole_coupling_size_MHz": 2.11, "highest_NQR_line_MHz": 0.575}, "Cl1": {"Vzz_1e21_V_per_m2": -3.73, "asymmetry": 0.55, "Vzz_axis": "at 72° to its shortest bond (to Pr)", "isotope": "35Cl", "quadrupole_coupling_size_MHz": 7.37, "highest_NQR_line_MHz": 3.87}, "Cl2": {"Vzz_1e21_V_per_m2": -3.67, "asymmetry": 0.62, "Vzz_axis": "at 69° to its shortest bond (to Pr)", "isotope": "35Cl", "quadrupole_coupling_size_MHz": 7.25, "highest_NQR_line_MHz": 3.85}}}, "ground_state": {"method": "r²SCAN", "program": "our DFT code", "energy_above_hull_meV_per_atom": 0, "magnetic_order_without_4f_moments": "none"}, "notes_on_the_results": {"notes": ["In 10²¹ V/m², Vzz comes out as −9.44 (asymmetry 0.47) at Pr1 and −9.55 (asymmetry 0.48) at Pr2. That isn't given as a value, since the 4f electrons are frozen as a round shell, which leaves out their own gradient.", "By Löwdin's projections, Cl1's p orbital along the axis of Vzz holds 1.88 electrons, and the two across it 1.82 each on average; Cl2's p orbital along the axis of Vzz holds 1.88 electrons, and the two across it 1.82 each on average. These counts move charge from anions to cations, so they compare only between sites with like neighbours, and to about 0.03 electron. In our tests an imbalance of under 0.2 electron followed the gradient poorly.", "Where the asymmetry is near 1, Vzz's sign and axis say little.", "The remaining notes are on the crystal's structure and ground state.", "Learned potentials relaxed some other structures of this formula and put them higher, and DFT didn't calculate them, so one may still be lower."]}, "run_times": {"this_property": ["Our DFT code, r²SCAN single point with electric field gradients (56 atoms, 48 k-points): 38 s on 16 vCPUs (AMD EPYC).", "Our DFT code, r²SCAN single point (56 atoms, 48 k-points): 54 s on 16 vCPUs (AMD EPYC).", "Together these used 25 vCPU-minutes."]}}